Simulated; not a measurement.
{"reaction": "[TiOCl₃(OH)]²⁻ + H₂O + H⁺ + e⁻ ⇌ [TiCl₃(OH)₂(H₂O)]²⁻", "what": "Reduction of Ti(IV) with 3 × chloride, at a net charge of −2, to Ti(III), with a proton for each electron", "ligand": {"name": "chloride", "as_a_neutral_molecule": "HCl", "SMILES_without_its_movable_protons,_and_with_its_donors_numbered": "[Cl-:1]"}, "about": "An equilibrium in water at 25 °C and infinite dilution, of the sort that decides what wet etches, cleans and polishes dissolve and keep in solution. A complex here has one central atom, and is given in its lowest form found, with whatever number of bound waters that has. Ions and ligands are crossed to fill series, so many of these species would really precipitate, polymerise or react further, or form too slowly to be seen, and none of that is considered.", "series": ["Reduction of M(IV) with 3 × chloride, at a net charge of −2, to M(III), with a proton for each electron", "Reduction of Ti(IV) with 3 × L, at a net charge of −2, to Ti(III), with a proton for each electron", "Reduction of Ti(IV) with n × chloride, at a net charge of −2, to Ti(III), with a proton for each electron", "Reduction of Ti(IV) with 3 × chloride, at a net charge of q, to Ti(III), with a proton for each electron"], "method": {"solvent": "There are two models of the water, both inside a continuum. The fuller one gives each solute 12 explicit outer waters, beyond any that are bound to its centre. The other has no outer waters. The continuum has no hydrogen bonds, and hydrates small or highly charged ions too weakly, so without outer waters a reaction that neutralises charge is often too favourable by many powers of ten.", "structures": "The learned potential OrbMol-v2, with a cheap continuum and corrections from DFT, searched the number of bound waters, the donors, the protons' places, the shape and the conformation. The lowest forms were then relaxed in B3LYP-D4 by PySCF, in C-PCM water with SMD's radii, with def2-SVP on H to F, def2-TZVP on heavier atoms (less the main groups' f functions), and diffuse functions on N, chalcogens and halogens. They were ranked by their free energy in ωB97M-V, the main method, less 8 kJ/mol for each bound water, which is our estimate of its gain from outer waters. The lowest was given outer waters, as were any close second and any likely form with one or two more bound waters, which may last only among outer ones. The lowest of those was then taken, by that method and the potential's vibrations, or by DFT's own where those were in doubt. It's used in every method. The model with no outer waters uses the form from which that cluster was begun, which needn't be its own lowest. Except under its clusters, a species is described below as it is with no outer waters.", "outer_waters": "The learned potential searched about 250 arrangements of the outer waters on that form, and B3LYP-D4 relaxed the whole of the likeliest cluster in which the solute keeps its protons and ligands. Its vibrations are from one-sided differences of DFT's forces, less the potential's estimate of their anharmonic error. A solute X has the chemical potential of X(H₂O)₁₂, less that of (H₂O)₁₂ at a twelfth of the liquid's concentration. One minimum so stands for the liquid's many arrangements. Bound waters may come off as it relaxes, which leaves more than 12 outer ones, and those further ones are subtracted at water's own chemical potential. The solute's conformation isn't searched again among the waters, so it may keep an inner hydrogen bond that they would really open. A free ligand, or an ion with only water's ligands, usually has the mean of two or three independent searches. Any CCSD(T) value with outer waters is ωB97M-V's, plus what CCSD(T) changes in the reaction without them, in which each proton is for this counted as H₃O⁺ less H₂O. There is none if a species has another form among the waters.", "free_energies": "All methods share the terms for nuclear motion: a rigid rotor with B3LYP-D4's unscaled harmonic vibrations, from differences of its forces, with Grimme's free-rotor entropy for modes under about 100 cm⁻¹. Small imaginary wavenumbers, which waters' nearly free turns often give, count as real. The terms include the spin's multiplicity and the symmetry number, which for a complex and its clusters is that of its donors on the nearest ideal polyhedron, halved if it's chiral and its ligand isn't. A linear complex has the whole molecule's, if that is larger. Other forms, conformers and orbital degeneracy aren't counted. Solutes are at 1 mol/L, and water is the pure liquid.", "stand_ins": "So it searched again, with a closed-shell element standing in for the centre, for the forms and outer waters of [TiOCl₃(OH)]²⁻, and for the forms and outer waters of [TiCl₃(OH)₂(H₂O)]²⁻. DFT relaxed both results with the real element, and the second was taken if it was clearly lower or a new form.", "energies": "Final energies are single points by PySCF, in the def2-TZVPD basis with density fitting, in SMD's continuum of water at 25 °C, with SMD18's radii for Br and I and at least 2 Å for each metal. Elements past Kr have def2's scalar-relativistic core potentials, and there is no other relativity, no spin–orbit coupling and no counterpoise correction. The second continuum is C-PCM, with 1.2 times the van der Waals radii (1.32 Å for H, and at least 2.4 Å for metals) and no surface tensions. The values in a vacuum are on the same structures. There most ions with two or more negative charges don't bind their last electrons, which only the basis holds in. Open shells are unrestricted. Several fillings of the centre's open shell were tried where its levels lie close.", "water": "With outer waters, a water molecule's chemical potential is the step from (H₂O)₁₂ to (H₂O)₁₃, by the means of about 16 searches of each. Without them, it's that of one molecule in the continuum, at 55.34 mol/L.", "electrons": "The electron is at the standard hydrogen electrode, with H₂ gas at 1 bar calculated in the same method.", "properties": "Charges, spins and Wiberg's bond orders are of ωB97M-V's orbitals in SMD, in intrinsic atomic orbitals that are built on the free atoms' Hartree–Fock orbitals. The frontier levels are that calculation's too, where the lowest empty one is often a diffuse state, and the dipole is about the centre of mass.", "tests": "Of 464 species that were searched again with twice the starts, 13 came out over 14 kJ/mol lower with outer waters, which is 2.5 powers of ten in a constant, and 13 as much higher. The largest fall was 25 kJ/mol. Of 925 searches of outer waters on ions that had several, 1 ended over 25 kJ/mol above their middle one, or the lower of two. Such a stray is left out, but wouldn't be noticed in a complex with a ligand, which nearly always has only one. In 189 reactions with no outer waters, ωB97M-V/def2-QZVPPD was 2.9 kJ/mol from the main method on average (4.2% of their free energies' mean size). In 189 reactions with no outer waters, ωB97M-V by Psi4 was 0.9 kJ/mol from the main method on average (1.3% of their free energies' mean size).", "runs": "The runs below include those on rival forms, whose warnings needn't apply to the forms that are used."}, "results": [{"model": "with 12 outer waters", "equation": "[TiOCl₃(OH)]²⁻ + H₂O + H⁺ + e⁻ ⇌ [TiCl₃(OH)₂(H₂O)]²⁻", "known_error": "Against 76 potentials that were measured, or follow from measured constants, ωB97M-V's values with 12 outer waters were 0.20 V off on average (34% of their mean size), with a mean error of +0.12. The other methods' average misses were: PBE0-D3(BJ) 0.19, r²SCAN-D4 0.31, CCSD(T) 0.08 (on 12). Between like-charged cases that differ only in the ion or the ligand, the 104 changes were off by 35% of their measured mean size, and 96% of the 83 of 0.2 V or more had the right sign. Within one oxidation state, the 46 changes were off by 14% of their measured mean size, and 100% of the 35 of 0.2 V or more had the right sign. The check of ωB97M-V, whose marks were 0.3 V, 50% and 85%, was passed. For the 2 with this case's charges, the mean error was −0.12. For the 6 with this ligand, the mean error was +0.02, with a standard deviation of 0.19. Too few have this ion to give an error for those.", "scatter": "Independent searches of one solute's outer waters scatter by about 6 kJ/mol, which here is a standard deviation of about 0.08 in the value.", "standard potential against the hydrogen electrode, in V": {"ωB97M-V": 0.26, "PBE0-D3(BJ)": -0.03, "r²SCAN-D4": -0.44}, "agreement": "The 3 methods differ in sign, and span 0.70, or 269% of ωB97M-V's value. They share the structures and the model of the water, whose errors aren't in that spread."}, {"model": "with no outer waters", "equation": "[TiOCl₃(OH)]²⁻ + H₂O + H⁺ + e⁻ ⇌ [TiCl₃(OH)₂(H₂O)]²⁻", "known_error": "Against 76 potentials that were measured, or follow from measured constants, ωB97M-V's values with no outer waters were 0.47 V off on average (83% of their mean size), with a mean error of +0.43. The other methods' average misses were: PBE0-D3(BJ) 0.36, r²SCAN-D4 0.27, LC-ωPBE-D3(BJ) 0.44, CCSD(T) 0.29 (on 12). Between like-charged cases that differ only in the ion or the ligand, the 104 changes were off by 29% of their measured mean size, and 99% of the 83 of 0.2 V or more had the right sign. Within one oxidation state, the 46 changes were off by 18% of their measured mean size, and 100% of the 35 of 0.2 V or more had the right sign. The check of ωB97M-V, whose marks were 0.3 V, 50% and 85%, was missed. For the 2 with this case's charges, the mean error was −0.19. For the 6 with this ligand, the mean error was +0.51, with a standard deviation of 0.38. Too few have this ion to give an error for those.", "standard potential against the hydrogen electrode, in V": {"ωB97M-V": -0.18, "PBE0-D3(BJ)": -0.39, "r²SCAN-D4": -0.78, "LC-ωPBE-D3(BJ)": -0.2}, "agreement": "The 4 methods agree in sign, and span 0.60, or 333% of ωB97M-V's value. They share the structures and the model of the water, whose errors aren't in that spread.", "in_another_continuum": {"ωB97M-V in C-PCM": -0.09}}], "change_per_unit_of_pH_V": -0.059, "free_energy's_parts_kJ_per_mol, with H₂ as the reductant": {"ωB97M-V energy in a vacuum": -51.3, "ωB97M-V SMD solvation": 17.9, "B3LYP-D4 nuclear motion, with spin and symmetry": 51.2, "total with no outer waters": 17.7, "ωB97M-V change to the model with outer waters": -43.0, "total with 12 outer waters": -25.3}, "species": [{"species": "[TiOCl₃(OH)]²⁻", "spin": "singlet", "coordination_number": 5, "shape": "distorted square pyramidal", "opposite_each_other": ["Cl and Cl"], "bonds_to_the_centre": [{"donor": "Cl", "B3LYP-D4_lengths_Å": [2.417, 2.434, 2.478], "ωB97M-V_bond_orders": [0.58, 0.56, 0.51]}, {"donor": "O", "B3LYP-D4_lengths_Å": [1.656], "ωB97M-V_bond_orders": [1.84]}, {"donor": "OH", "B3LYP-D4_lengths_Å": [1.92], "ωB97M-V_bond_orders": [0.71]}], "ωB97M-V_charges_e": {"Ti": 1.18, "Cl, on average": -0.63, "OH": -0.54, "O": -0.74}, "most_positive_proton": {"on": "O", "ωB97M-V_charge_e": 0.38, "B3LYP-D4_bond_length_Å": 0.969}, "ωB97M-V_levels_eV": {"highest filled": -9.243, "lowest empty": 0.732}, "ωB97M-V_dipole_D": 2.46, "ωB97M-V_SMD_solvation_energy_kJ_per_mol": -761.5, "B3LYP-D4_zero_point_energy_kJ_per_mol": 48.6, "symmetry_number": 1, "searched": {"relaxations by the learned potential": 528, "constitutions ranked by DFT": 24, "forms that DFT began to relax": 19}, "other_forms": [{"form": "[TiOCl₃(OH)(H₂O)]²⁻", "spin": "singlet", "shape": "octahedral", "donors": {"Cl": 3, "OH": 1, "O": 1, "H₂O": 1}, "free_energy_above_it_with_no_outer_waters_kJ_per_mol": {"ωB97M-V": 6.8, "PBE0-D3(BJ)": 10.1, "r²SCAN-D4": 5.8, "LC-ωPBE-D3(BJ)": 9.5}}], "B3LYP-D4_harmonic_wavenumbers_cm⁻¹": "57 121 146 168 194 205 227 247 266 283 318 540 633 931 3797", "B3LYP-D4_atoms_Å": "Ti 0.000 0.000 0.000; Cl 0.565 0.701 -2.309; Cl -0.825 2.246 0.341; Cl -1.332 -0.699 1.913; O -0.478 -1.674 -0.809; O 1.530 -0.090 0.626; H -0.067 -1.815 -1.675", "forms_compared_with_outer_waters": {"about": "Each is from its own search, and as DFT left it. Their free energies are by ωB97M-V and the learned potential's vibrations, and are unsure by about 10 kJ/mol. ", "forms": [{"form": "[TiOCl₃(OH)]²⁻", "spin": "singlet", "shape": "square pyramidal", "donors": {"Cl": 3, "OH": 1, "O": 1}, "free_energy_kJ_per_mol": 0}, {"form": "[TiOCl₃(OH)(H₂O)]²⁻", "spin": "singlet", "shape": "octahedral", "donors": {"Cl": 3, "OH": 1, "O": 1, "H₂O": 1}, "free_energy_kJ_per_mol": 4}]}, "its_clusters_with_outer_waters": [{"hydrogen_bonds_given_to_the_outer_waters": 1, "hydrogen_bonds_taken_from_them": 9, "ωB97M-V_charge_on_them_e": -0.42, "B3LYP-D4_bonds_to_the_centre_Å": {"Cl": [2.424, 2.461, 2.545], "O": [1.647], "OH": [1.873]}, "ωB97M-V_chemical_potential_less_that_with_no_outer_waters_kJ_per_mol": -7.0}], "the_first_cluster's_B3LYP-D4_atoms_Å": "Ti 0.000 0.000 0.000; Cl 0.153 1.742 -1.848; Cl -1.657 1.551 0.950; Cl -0.916 -1.662 1.507; O 0.248 -1.299 -1.326; O 1.458 0.315 0.698; H 1.134 -1.434 -1.744; O 0.768 -3.779 -3.825; H 0.496 -4.060 -2.921; H 0.090 -3.103 -4.030; O -2.438 0.723 -3.533; H -2.089 -0.199 -3.625; H -1.689 1.201 -3.128; O 2.521 -1.816 -2.799; H 2.364 -1.039 -3.383; H 2.027 -2.550 -3.232; O 2.350 2.343 2.402; H 2.089 1.595 1.823; H 1.646 3.010 2.239; O -3.907 0.576 -1.203; H -3.297 1.006 -0.574; H -3.431 0.626 -2.070; O 1.851 0.468 -4.248; H 1.311 0.883 -3.543; H 1.210 0.226 -4.934; O -2.872 -3.619 -2.196; H -3.589 -4.205 -2.481; H -3.246 -3.047 -1.472; O -0.269 -4.070 -1.230; H -1.204 -4.080 -1.527; H -0.092 -3.111 -1.093; O -3.657 -1.975 -0.215; H -3.775 -1.068 -0.595; H -2.856 -1.902 0.341; O -1.291 -1.763 -3.547; H -0.749 -1.549 -2.745; H -1.935 -2.425 -3.212; O 0.233 4.092 1.756; H 0.525 4.383 0.860; H -0.408 3.380 1.566; O 1.068 4.656 -0.831; H 0.521 5.314 -1.288; H 0.789 3.797 -1.211"}, {"species": "[TiCl₃(OH)₂(H₂O)]²⁻", "spin": "doublet", "spins_tried": ["doublet"], "ωB97M-V_⟨S²⟩": 0.752, "coordination_number": 6, "shape": "distorted octahedral", "opposite_each_other": ["Cl and Cl", "Cl and H₂O", "OH and OH"], "bonds_to_the_centre": [{"donor": "Cl", "B3LYP-D4_lengths_Å": [2.456, 2.471, 2.757], "ωB97M-V_bond_orders": [0.54, 0.53, 0.28]}, {"donor": "OH", "B3LYP-D4_lengths_Å": [1.924, 1.927], "ωB97M-V_bond_orders": [0.75, 0.74]}, {"donor": "H₂O", "B3LYP-D4_lengths_Å": [2.479], "ωB97M-V_bond_orders": [0.16]}], "ωB97M-V_charges_e": {"Ti": 1.17, "Cl, on average": -0.7, "H₂O": 0.05, "OH, on average": -0.55}, "ωB97M-V_spin_on_the_centre": 0.98, "most_positive_proton": {"on": "O", "ωB97M-V_charge_e": 0.415, "B3LYP-D4_bond_length_Å": 0.97}, "ωB97M-V_levels_eV": {"highest filled": -7.461, "lowest empty": 0.678}, "ωB97M-V_dipole_D": 7.4, "ωB97M-V_SMD_solvation_energy_kJ_per_mol": -774.4, "B3LYP-D4_zero_point_energy_kJ_per_mol": 135.4, "symmetry_number": 2, "searched": {"relaxations by the learned potential": 352, "constitutions ranked by DFT": 15, "forms that DFT began to relax": 19}, "other_forms": [{"form": "[TiCl₃(OH)₂]²⁻", "spin": "doublet", "shape": "trigonal bipyramidal", "donors": {"Cl": 3, "OH": 2}, "free_energy_above_it_with_no_outer_waters_kJ_per_mol": {"ωB97M-V": -9.8, "PBE0-D3(BJ)": -14.4, "r²SCAN-D4": -8.8, "LC-ωPBE-D3(BJ)": -14.7}}], "B3LYP-D4_harmonic_wavenumbers_cm⁻¹": "39 83 98 102 116 148 178 180 186 195 231 237 253 257 261 302 451 475 487 547 562 614 1582 3630 3804 3809 3811", "B3LYP-D4_atoms_Å": "Ti 0.000 0.000 0.000; Cl 1.710 0.837 -1.575; Cl -1.068 -1.538 -1.590; Cl 0.714 1.473 2.218; O -1.584 -0.660 1.788; O -1.258 1.442 -0.228; O 1.090 -1.328 0.867; H -1.316 2.101 0.479; H -2.449 -0.264 1.592; H 1.428 -1.125 1.752; H -1.166 -0.035 2.414", "forms_compared_with_outer_waters": {"about": "Each is from its own search, and as DFT left it. Their free energies are by ωB97M-V and the learned potential's vibrations, and are unsure by about 10 kJ/mol. ", "forms": [{"form": "[TiCl₃(OH)₂(H₂O)]²⁻", "spin": "doublet", "shape": "octahedral", "donors": {"Cl": 3, "H₂O": 1, "OH": 2}, "free_energy_kJ_per_mol": 0}, {"form": "[TiCl₃(OH)₂]²⁻", "spin": "doublet", "shape": "trigonal bipyramidal", "donors": {"Cl": 3, "OH": 2}, "free_energy_kJ_per_mol": 11}]}, "its_clusters_with_outer_waters": [{"hydrogen_bonds_given_to_the_outer_waters": 2, "hydrogen_bonds_taken_from_them": 10, "ωB97M-V_charge_on_them_e": -0.51, "B3LYP-D4_bonds_to_the_centre_Å": {"Cl": [2.513, 2.526, 2.557], "OH": [1.961, 1.975], "H₂O": [2.174]}, "ωB97M-V_chemical_potential_less_that_with_no_outer_waters_kJ_per_mol": -41.1}], "the_first_cluster's_B3LYP-D4_atoms_Å": "Ti 0.000 0.000 0.000; Cl 1.778 0.994 -1.471; Cl -0.386 -1.958 -1.599; Cl 0.035 2.021 1.516; O -1.378 -1.032 1.327; O -1.515 0.897 -0.896; O 1.374 -0.958 1.019; H -1.675 1.785 -0.539; H -2.293 -1.026 0.959; H 2.291 -0.837 0.731; H -1.426 -0.669 2.248; O -0.016 3.533 -2.503; H -0.717 3.015 -2.939; H 0.554 2.843 -2.109; O -1.791 1.310 -3.534; H -1.669 1.141 -2.559; H -0.935 1.033 -3.938; O 0.589 -2.202 -4.697; H -0.283 -2.353 -5.136; H 0.387 -2.269 -3.743; O -2.911 -1.243 -3.520; H -2.643 -0.298 -3.628; H -2.268 -1.567 -2.857; O 0.726 0.566 -4.483; H 1.130 0.656 -3.595; H 0.708 -0.408 -4.640; O -1.946 -2.421 -5.790; H -2.374 -2.023 -4.989; H -2.294 -3.324 -5.840; O -1.137 0.129 3.783; H -0.884 0.939 3.292; H -0.265 -0.313 3.927; O 1.087 -3.625 1.629; H 0.230 -3.912 1.246; H 1.168 -2.671 1.377; O -3.652 -0.569 -0.165; H -3.817 -1.241 -0.844; H -2.949 0.017 -0.556; O 3.106 -4.976 0.370; H 2.372 -4.499 0.835; H 3.353 -5.691 0.975; O 1.387 -0.968 3.735; H 1.436 -1.908 3.968; H 1.407 -0.956 2.740; O -1.352 -4.261 0.360; H -1.164 -3.577 -0.319; H -1.308 -5.102 -0.120"}], "run_times": ["a search by a learned potential (OrbMol-v2, with a cheap continuum), with single points by B3LYP-D4 in C-PCM water in PySCF, 2 runs (3 to 13 atoms): 18 to 227 s each on 8 vCPUs (AMD EPYC).", "relaxation of the likeliest forms by B3LYP-D4 in C-PCM water, in PySCF, 5 runs (10 to 14 atoms): 47 to 708 s each on 8 vCPUs (AMD EPYC, Intel Xeon).", "a search by a learned potential (OrbMol-v2, with a cheap continuum), with single points and forces by B3LYP-D4 in C-PCM water in PySCF, 2 runs (13 to 14 atoms): 209 to 294 s each on 8 vCPUs (AMD EPYC).", "a search by a learned potential (OrbMol-v2, with a cheap continuum and a closed-shell stand-in for the centre), with single points and forces by B3LYP-D4 in C-PCM water in PySCF, 2 runs (11 to 13 atoms): 172 to 207 s each on 8 vCPUs (AMD EPYC).", "relaxation of the likeliest forms by B3LYP-D4 in C-PCM water, in PySCF (3 atoms): 17 s on 4 vCPUs (AMD EPYC).", "vibrations by B3LYP-D4 in C-PCM water, in PySCF, 3 runs (2 to 7 atoms): 5 to 157 s each on 4 vCPUs (AMD EPYC).", "def2-TZVPD single points in PySCF, in four functionals in SMD water, and in ωB97M-V also in C-PCM and a vacuum, 9 runs (2 to 11 atoms): 5 to 499 s each on 4 vCPUs (AMD EPYC, Intel Xeon).", "vibrations by B3LYP-D4 in C-PCM water, in PySCF, 3 runs (8 to 11 atoms): 86 to 249 s each on 16 vCPUs (AMD EPYC, Intel Xeon).", "a search for forms with more bound waters by a learned potential (OrbMol-v2, with a cheap continuum), with single points by B3LYP-D4 in C-PCM water in PySCF (13 atoms): 45 s on 8 vCPUs (AMD EPYC).", "a search of outer waters by a learned potential (OrbMol-v2, with a cheap continuum), 4 runs (43 to 47 atoms): 401 to 658 s each on 32 vCPUs (AMD EPYC, Intel Xeon).", "relaxation with outer waters by B3LYP-D4 in C-PCM water, in PySCF, 8 runs (43 to 47 atoms): 653 to 2,665 s each on 16 vCPUs (AMD EPYC, Intel Xeon).", "a search of outer waters by a learned potential (OrbMol-v2, with a cheap continuum), with a closed-shell stand-in for the centre, 4 runs (43 to 47 atoms): 593 to 1,237 s each on 32 vCPUs (AMD EPYC, Intel Xeon).", "def2-TZVPD single points in PySCF, in three functionals in SMD water, 4 runs (43 to 47 atoms): 696 to 1,312 s each on 16 vCPUs (AMD EPYC, Intel Xeon).", "vibrations with outer waters by B3LYP-D4 in C-PCM water, in PySCF, 5 runs (43 to 47 atoms): 1,167 to 1,729 s each on 32 vCPUs (AMD EPYC, Intel Xeon).", "relaxation by B3LYP-D4 in C-PCM water, in PySCF (2 atoms): 17 s on 4 vCPUs (AMD EPYC)."]}